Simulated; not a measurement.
{"formula": "BaHf(PO4)2", "space_group": "C2/m", "property": "point defect", "of": {"defect": "N on O's site", "site": ["O", "8j", 0.0349, 0.2637, 0.3111]}, "method": {"name": "HSE06 supercell at one k-point, with the atoms held where r²SCAN left them after a search in PBEsol, and corrected for its size", "program": "VASP 6.6.1, with our DFT code for the band gap and the permittivities, and pydefect 0.10.1 for the correction"}, "notes": ["Each charge's spin was chosen at a k-point that splits degenerate levels, and in PBEsol unless another came close there, so a higher one may be the true one. Only the nearest neighbours are listed, so longer bonds may be left out.", "The remaining notes are on the crystal's structure and ground state.", "The gap in r²SCAN is typically 20 to 30% too narrow, by our tests."], "caution": "Some of these results are doubtful; see the notes after them.", "structure": {"cell": {"a": 8.546, "b": 5.313, "c": 7.892, "beta": 93.46}, "sites": [["Ba", "2a", 0, 0, 0], ["Hf", "2c", 0, 0, 0.5], ["P", "4i", 0.3636, 0, 0.719], ["O", "4i", 0.2282, 0, 0.5828], ["O", "4i", 0.313, 0, 0.8991], ["O", "8j", 0.0349, 0.2637, 0.3111]], "relaxed_in": "r²SCAN", "starting_structure": "a calculated one from the Materials Project"}, "values": {"host_band_gap_eV": 6.82, "stable_charges": [1, 0, -1], "transition_levels": [{"charges": "+1/0", "above_valence_band_eV": 1.34, "below_conduction_band_eV": 5.48}, {"charges": "0/-1", "above_valence_band_eV": 2.49, "below_conduction_band_eV": 4.33}]}, "ground_state": {"method": "r²SCAN", "program": "our DFT code", "energy_above_hull_meV_per_atom": 0, "magnetic_order": "none"}, "notes_on_the_results": {"notes": ["Charges from +1 to −1 were calculated, in a supercell of 48 atoms whose images lie 9.5 Å apart. There, at one mean-value k-point, away from Γ, VASP relaxed 13 defect structures with PBEsol, and then, with r²SCAN, the best at each charge that the defect held. A relaxation stops, often at its first step in the second functional, once it is predicted to gain under 4 meV more in the first or 8 meV in the second, and that gain is counted. One that runs out of steps may have up to 50 meV left. The size correction (after Kumagai and Oba) uses a static permittivity of 8.1 to 17.8 by axis. Of three sites it is on the one that is lowest at a charge of −1, by 0.27 and 0.48 eV in PBEsol. Its other charges were started only there, and on another site its levels may differ.", "VASP then ran HSE06 on three of the defect's structures and on the perfect cell, with the atoms held. Those are the states that were stable in r²SCAN or might become so, and the hybrid hasn't tested any other charge. The valence-band top is the perfect cell's highest level, moved by r²SCAN's step from its k-point to the true top, and the gap of 6.8 eV is HSE06's by our DFT code. These values leave out spin–orbit coupling, which narrows the ground state's gap by 0.02 eV.", "As the Fermi level rises through the gap, the defect's charge goes from +1 to 0, then −1. (+1/0) lies 1.34 eV above the valence-band top and 5.48 eV below the conduction-band bottom. (0/−1) lies 2.49 eV above the valence-band top and 4.33 eV below the conduction-band bottom.", "Counting from the valence-band top, the study from r²SCAN's energies, in the same gap, has (+1/0) at 1.39 eV; (0/−1) at 2.52 eV.", "At a charge of −1, it has 1 P at 1.56 Å and 1 Hf at 1.98 Å, where O had 1 P at 1.55 Å and 1 Hf at 2.08 Å. At a charge of 0, with one unpaired electron and 79% of the atoms' spin on one N, it has 1 P at 1.63 Å and 1 Hf at 2.16 Å, where O had 1 P at 1.55 Å and 1 Hf at 2.08 Å. At a charge of +1, with two unpaired electrons and 74% of the atoms' spin on one N, it has 1 P at 1.66 Å and 1 Hf at 2.29 Å, where O had 1 P at 1.55 Å and 1 Hf at 2.08 Å.", "At a charge of +1, HSE06 leaves a force of 0.8 eV/Å, net of any in the perfect cell, on an atom, so that state might gain up to some tenths of an eV by relaxing.", "HSE06 often makes so wide a gap too narrow, by a few tenths of an eV or, in the widest, by over 2 eV, so levels may lie further from one edge or both than is given, and one just inside the true gap may be missed."], "on_the_method": {"known_error": "Only two deep acceptors' levels were checked, which were 0.06 and 0.13 eV deeper than measured."}}, "run_times": {"this_property": ["Our DFT code, r²SCAN single point (12 atoms, 48 k-points): 9 s on 4 vCPUs (AMD EPYC).", "Our DFT code, HSE06 single point with band energies (12 atoms, 30 k-points, bands at 3 k-points): 56 s on 16 vCPUs (AMD EPYC).", "Our DFT code, r²SCAN single point with band energies (12 atoms, 108 k-points, bands at 4 k-points): 10 s on 4 vCPUs (AMD EPYC).", "Our DFT code, r²SCAN DFPT Γ-point phonons, permittivity and Born charges with their ground state (12 atoms, 48 k-points, further k-points of its own for the field's response): 26 s on 16 vCPUs (AMD EPYC).", "pydefect, finite-size charge corrections, 14 runs: 2 to 3 s each on 4 vCPUs, summing to 33 s.", "Its runs, timed or not, include those on the perfect crystal, and the semilocal search for the defect's structures."]}}